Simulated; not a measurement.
{"reaction": "BH2(nPr) → BH2 + nPr", "what": "Loss of nPr from propylborane as a radical, in the gas", "ligands": {"nPr": "propyl"}, "about": "Each species is calculated as one uncharged molecule in vacuum, in its lowest form found, whatever its form in a real solid, liquid or vapour. Molecules are chosen to fill series, and some have never been made.", "series": ["Loss of nPr from MH2(nPr) as a radical, in the gas", "Loss of X from BH2X as a radical, in the gas", "Loss of nPr from B(nPr)Z2 as a radical, in the gas"], "method": {"program": "The DFT code, in Gaussian basis sets, with all electrons and scalar relativity (X2C).", "structures": "Shapes, conformers and spins were searched with the learned potential OrbMol-v2. The lowest few of each spin were then relaxed in PBE0-D3(BJ), which also gave the harmonic vibrations. That used x2c-TZVPPall on C and H, and the energies' basis on other atoms.", "energies": "Single points on those structures, each with a search for lower electronic states, in x2c-TZVPPall (quadruple zeta from K on) with added diffuse functions, and with no counterpoise correction. Open shells are unrestricted, and so is a singlet where that lowers it. Each species has the spin that is lowest in ωB97M-V, which is the main method. ωB97M(2) is a double hybrid.", "CCSD(T)": "On restricted Hartree–Fock orbitals, in x2c-TZVPPall, plus MP2's change on going to x2c-QZVPPall with added diffuse functions. Hf to Hg instead have cc-pwCVTZ-PP and cc-pwCVQZ-PP, with core potentials. The valence is correlated, with any shells just under it, and the rest is frozen. It isn't extrapolated to a complete basis.", "thermal_terms": "An ideal gas at 1 bar, of rigid rotors with PBE0-D3(BJ)'s unscaled harmonic vibrations. The entropy of modes under about 100 cm⁻¹ is damped by Grimme's formula. Only one conformer counts, so entropies and free energies of floppy molecules are rough. All the methods share these terms, and the spin–orbit shift.", "charges_and_bond_orders": "Intrinsic charges and spin populations come from the DFT code's own form of intrinsic atomic orbitals, and bond orders are Wiberg–Mayer indices in similar orbitals.", "spin_orbit_coupling": "Only degenerate radicals' first-order lowering is counted, from their PBE0 orbitals, or for a free atom from the DFT code's built-in PBE atom."}, "check_against_measurements": "This reaction counts as unchecked, as the check had too few cases like it. On 36 measured main-group bond enthalpies (nearly all to H, halogens or alkyls, and none of them to Ga or In), ωB97M-V is off by a mean of 10 kJ/mol (3.1%), and passes the marks that were set beforehand.", "check_of_the_search": "Of 139 random reactions that were searched again, with 2.5 times the effort and other random starts, 0 of 263 species and 2 of 32 saddles came out over 4 kJ/mol lower. The largest fall in a barrier was 41 kJ/mol (13%). The reaction enthalpies moved by a mean of 0.1 kJ/mol (0.04%). That leaves out 1 whose repeat hadn't ended.", "products_less_reactants": {"enthalpy_at_298_K_kJ_per_mol": {"ωB97M-V": 436.5, "PBE0-D3(BJ)": 419.7, "r²SCAN-D4": 399.6, "ωB97M(2)": 433.8, "CCSD(T)": 424.5}, "agreement": "The 5 values agree on its sign. They span 37 kJ/mol, or 8% of ωB97M-V's.", "its_parts_kJ_per_mol": {"ωB97M-V electronic energy": 457.2, "spin–orbit shift": 0.0, "PBE0-D3(BJ) zero-point energy": -27.9, "heating to 298 K": 7.2}, "PBE0-D3(BJ)_entropy_at_298_K_J_per_mol_K": 167, "ωB97M-V_Gibbs_energy_at_1_bar_kJ_per_mol": {"298 K": 387, "500 K": 353, "700 K": 319}, "D3(BJ)_dispersion's_part_of_PBE0's_value_kJ_per_mol": 5.6}, "the_broken_bond_in_PBE0-D3(BJ)": {"ligand": "nPr", "distances_Å": {"B–C": 1.548}, "bond_order": 1.08, "relaxed_force_constant_N_per_m": 381, "ligand's_intrinsic_charge_e": -0.09, "ligand's_Bader_charge_e": -0.65, "electronic_energy_to_part_the_unrelaxed_fragments_kJ_per_mol": 485, "their_relaxation_afterwards_kJ_per_mol": {"the rest": -4, "the ligand": -40}}, "ceilings_on_the_rate": {"method": "A rough ceiling, as no path was searched: the equilibrium constant, times the rate at which the two products would rejoin if every collision of hard spheres 5 Å across did so, and at most kT/h. A barrier to rejoining, a change of spin or the need to line up makes the real rate lower, perhaps by powers of ten. It's the forward rate alone, in the high-pressure limit, so a small molecule at a reactor's pressure can be far slower, and a surface far faster. The rates aren't checked against measurements, and an error of 10 kJ/mol changes one 8-fold at 300 °C. The methods share their entropies, whose error can be tenfold too, and isn't in the spread.", "200 °C": {"log10_of_the_rate_per_s": {"ωB97M-V": -29.4, "PBE0-D3(BJ)": -27.5, "r²SCAN-D4": -25.3, "ωB97M(2)": -29.1, "CCSD(T)": -28.0}, "spread_across_methods_in_powers_of_ten": 4.1, "in_ωB97M-V": {"set_by": "the products' parting", "ΔH_kJ_per_mol": 438, "log10_of_the_prefactor_of_exp(−ΔH/RT)_per_s": 19.0}}, "300 °C": {"log10_of_the_rate_per_s": {"ωB97M-V": -21.0, "PBE0-D3(BJ)": -19.4, "r²SCAN-D4": -17.6, "ωB97M(2)": -20.7, "CCSD(T)": -19.9}, "spread_across_methods_in_powers_of_ten": 3.4, "in_ωB97M-V": {"set_by": "the products' parting", "ΔH_kJ_per_mol": 438, "log10_of_the_prefactor_of_exp(−ΔH/RT)_per_s": 19.0}}, "400 °C": {"log10_of_the_rate_per_s": {"ωB97M-V": -15.1, "PBE0-D3(BJ)": -13.8, "r²SCAN-D4": -12.2, "ωB97M(2)": -14.9, "CCSD(T)": -14.2}, "spread_across_methods_in_powers_of_ten": 2.9, "in_ωB97M-V": {"set_by": "the products' parting", "ΔH_kJ_per_mol": 438, "log10_of_the_prefactor_of_exp(−ΔH/RT)_per_s": 18.9}}}, "species": [{"species": "BH2(nPr)", "name": "propylborane", "formula": "C3H9B", "spin": "singlet", "starts_relaxed": {"by the learned potential": 32, "by DFT, until clearly higher": 2}, "in_PBE0-D3(BJ)": {"bonds_to_the_centre": [{"ligand": "H", "count": 2, "distances_Å": {"B–H": 1.2}, "bond_order": 0.98, "relaxed_force_constant_N_per_m": 364, "ligand's_intrinsic_charge_e": 0.01}, {"ligand": "nPr", "count": 1, "distances_Å": {"B–C": 1.548}, "bond_order": 1.08, "relaxed_force_constant_N_per_m": 381, "ligand's_intrinsic_charge_e": -0.09}], "angles_degrees": {"C–B–H": [120, 121], "H–B–H": [118]}, "centre's_charge_e": {"intrinsic": 0.06, "Bader": 1.93}, "dipole_moment_D": 0.76, "highest_filled_level_eV": -8.64, "orbital_gap_eV": 7.43, "zero_point_energy_kJ_per_mol": 297.3, "entropy_at_298_K_J_per_mol_K": 314, "strongest_harmonic_infrared_bands_[cm⁻¹,km/mol]": [[2559, 106], [2635, 148], [3038, 41], [3108, 50], [3119, 35]], "atoms_Å": "B 0.000 0.000 0.000; H 0.485 0.786 0.766; H -1.139 -0.331 0.171; C 1.978 1.346 -2.171; C 2.171 0.002 -1.490; C 0.842 -0.647 -1.126; H 1.435 2.038 -1.521; H 2.932 1.812 -2.427; H 1.401 1.239 -3.093; H 2.766 0.138 -0.581; H 2.752 -0.656 -2.143; H 0.238 -0.848 -2.019; H 1.011 -1.658 -0.706"}}, {"species": "BH2", "name": "boron dihydride", "formula": "H2B", "spin": "doublet", "⟨S²⟩_in_ωB97M-V": 0.751, "starts_relaxed": {"by the learned potential": 8, "by DFT, until clearly higher": 3}, "in_PBE0-D3(BJ)": {"bonds_to_the_centre": [{"ligand": "H", "count": 2, "distances_Å": {"B–H": 1.191}, "bond_order": 1.0, "relaxed_force_constant_N_per_m": 385, "ligand's_intrinsic_charge_e": 0.03}], "angles_degrees": {"H–B–H": [129]}, "centre's_charge_e": {"intrinsic": -0.07, "Bader": 1.27}, "centre's_intrinsic_spin_population": 1.02, "dipole_moment_D": 0.5, "highest_filled_level_eV": -6.16, "orbital_gap_eV": 3.82, "zero_point_energy_kJ_per_mol": 37.8, "entropy_at_298_K_J_per_mol_K": 194, "strongest_harmonic_infrared_bands_[cm⁻¹,km/mol]": [[978, 8], [2583, 14], [2755, 93]], "atoms_Å": "B 0.000 0.000 0.000; H -1.164 -0.142 0.206; H 0.718 -0.601 -0.736"}}, {"species": "nPr", "name": "propyl radical", "formula": "C3H7", "smiles": "[CH2]CC", "spin": "doublet", "⟨S²⟩_in_ωB97M-V": 0.753}], "run_times": ["search over shapes, conformers and spins, with the learned potential OrbMol-v2, 3 runs (3 to 13 atoms): 11 to 34 s each on 4 vCPUs (AMD EPYC).", "PBE0-D3(BJ) relaxations and vibrations, in the DFT code, 3 runs (3 to 13 atoms): 15 to 73 s each on 4 vCPUs (AMD EPYC).", "single points in four functionals, with PBE0's charges and bond orders, in the DFT code, 3 runs (3 to 13 atoms): 19 to 64 s each on 4 vCPUs (AMD EPYC).", "CCSD(T) in a triple-zeta basis, and MP2 in a quadruple-zeta one, in the DFT code, 2 runs (10 to 13 atoms): 22 to 30 s each on 8 vCPUs (AMD EPYC).", "CCSD(T) in a triple-zeta basis, and MP2 in a quadruple-zeta one, in the DFT code (3 atoms): 8 s on 4 vCPUs (AMD EPYC).", "PBE0-D3(BJ) single points of the two unrelaxed fragments, in the DFT code (3 atoms): 7 s on 4 vCPUs (AMD EPYC)."]}